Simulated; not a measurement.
{"formula": "C10H14N3O8P", "space_group": "P-1", "property": "spin–orbit splittings at the band edges", "method": {"name": "r²SCAN with spin–orbit coupling", "program": "dft", "known_error": "In our tests on 11 semiconductors with no atom heavier than tellurium, r²SCAN's split-off energies were typically 5% under the measured ones (in Carrier and Wei, arXiv:cond-mat/0403409), while its gaps are usually too narrow, and its spin splittings have had only one test against measurement (Sakano et al., arXiv:1205.3005)."}, "notes": ["The bands, and so the gap, were made self-consistent with spin–orbit coupling, with no atom moved.", "The crystal has an inversion, which with time reversal keeps every level twofold, so no band's spins are split.", "Coordinates of k are in the reciprocal axes of the conventional cell.", "The remaining notes are on the crystal's structure and ground state.", "In a crystal of molecules, the gap in r²SCAN+rVV10 was typically 35 to 45% narrower than by G₀W₀ in our tests."], "caution": "The crystal's structure or ground state is in some doubt; see the notes after the results.", "structure": {"cell": {"a": 6.791, "b": 10.573, "c": 10.597, "alpha": 107.92, "beta": 101.11, "gamma": 104.46}, "sites": [["C", "2i", 0.0252, 0.374, 0.3407], ["C", "2i", 0.1508, 0.8778, 0.9195], ["C", "2i", 0.2045, 0.3564, 0.1075], ["C", "2i", 0.2064, 0.6021, 0.9086], ["C", "2i", 0.2226, -0.0089, 0.5597], ["C", "2i", 0.2293, 0.9344, 0.4169], ["C", "2i", 0.3137, 0.0178, 0.3501], ["C", "2i", 0.3239, 0.1441, 0.624], ["C", "2i", 0.3928, 0.1629, 0.4176], ["C", "2i", 0.3948, 0.2273, 0.5542], ["H", "2i", 0.073, 0.9461, 0.7737], ["H", "2i", 0.1604, 0.4713, 0.3882], ["H", "2i", 0.0602, 0.2938, 0.3769], ["H", "2i", 0.1127, 0.6061, 0.6298], ["H", "2i", 0.1636, 0.3316, -0.0041], ["H", "2i", 0.1281, 0.4883, 0.8588], ["H", "2i", 0.1526, 0.9118, 0.0282], ["H", "2i", 0.2973, 0.4679, 0.1619], ["H", "2i", 0.2378, 0.6345, 0.0205], ["H", "2i", 0.2983, 0.2925, 0.132], ["H", "2i", 0.3136, 0.9095, 0.9134], ["H", "2i", 0.3207, 0.9706, 0.2458], ["H", "2i", 0.3552, 0.6313, 0.8835], ["H", "2i", 0.4593, 0.3408, 0.606], ["P", "2i", 0.0344, 0.6853, 0.8439], ["O", "2i", 0.019, 0.9345, 0.8504], ["O", "2i", 0.112, 0.7036, 0.3999], ["O", "2i", 0.1366, 0.7429, 0.2138], ["O", "2i", 0.1322, 0.9194, 0.6178], ["O", "2i", 0.3838, 0.1483, 0.8465], ["O", "2i", 0.3669, 0.3387, 0.8142], ["O", "2i", 0.4614, 0.6233, 0.5963], ["O", "2i", 0.5006, 0.1874, 0.2318], ["N", "2i", 0.153, 0.7847, 0.3397], ["N", "2i", 0.3581, 0.2144, 0.7712], ["N", "2i", 0.4831, 0.2475, 0.3467]], "relaxed_in": "r²SCAN+rVV10", "starting_structure": "a measured one from the Crystallography Open Database"}, "values": {"r²SCAN_gap_without_the_coupling_eV": 2.29, "r²SCAN_gap_with_the_coupling_eV": 2.29, "valence_top_at": "near k = (−0.46, 0.17, 0.54)", "conduction_bottom_at": "near k = (0.26, −0.48, 0.36)", "valence_spin_splitting_meV": 0, "valence_spin_splitting_coefficient_α_eV_Å": 0, "conduction_spin_splitting_meV": 0, "conduction_spin_splitting_coefficient_α_eV_Å": 0}, "ground_state": {"method": "r²SCAN+rVV10", "program": "dft", "energy_above_hull_meV_per_atom": 550, "magnetic_order": "none"}, "notes_on_the_results": {"notes": ["Without the coupling, neither edge is a threefold level that lies clear of the other bands, so no split-off energy is given.", "The remaining notes are on the crystal's structure and ground state.", "The crystal's relaxation moved far from the starting structure.", "Its volume ends 10% smaller and its cell's a ends 8% shorter than in the measured structure from which it began. The calculation leaves out thermal and zero-point expansion."]}, "run_times": {"this_property": ["r²SCAN single point, 2 runs (72 atoms): 11 s (16 k-points) and 42 s (72 k-points) on 16 vCPUs.", "r²SCAN single point with band energies, 2 runs (72 atoms, 16 k-points): 24 s (bands at 38 k-points) and 38 s (bands at 78 k-points) on 16 vCPUs.", "r²SCAN+SOC single point with band energies (72 atoms, 16 k-points, with a search for the band edges over many further k-points): 29 s on 16 vCPUs (AMD EPYC).", "Together these used 38 vCPU-minutes."]}}